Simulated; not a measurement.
{"formula": "RbSr2Nb3O10", "space_group": "P4/mmm", "property": "Seebeck coefficient against doping and temperature", "of": {"carriers": "holes"}, "method": {"name": "Boltzmann equation at a constant relaxation time, on r²SCAN's bands with spin–orbit coupling", "program": "The DFT code and BoltzTraP2 26.3.1", "known_error": "In our only tests with gaps over 1 eV in r²SCAN, on three oxides and TiCoSb, whose gaps reach 2.2 eV, it fell short of all 14 measured coefficients, typically by a third. Our checks add no k-points between the lines that a note describes, so a value can occasionally be off by several times what they show, above all where many bands cross near an edge, as in a supercell."}, "notes": ["Each mass is that of one parabolic band with as many holes and the same conductivity or Seebeck coefficient.", "While one sign of carrier conducts, the coefficient depends on how the relaxation time changes with energy, and not on its length. The second set of values has scattering in proportion to the density of states, which in doped crystals missed measurements by more, nearly always falling short, and sometimes had the wrong sign.", "Doping only moves the Fermi level in the static crystal's bands, which is crude at 10²¹ per cm³. Phonon drag and polarons are left out, and whether the crystal can be so doped or so heated isn't calculated.", "The remaining notes are on the crystal's structure and ground state.", "The gap in r²SCAN is typically 20 to 30% too narrow, by our tests."], "caution": "Some of these results are doubtful; see the notes after them.", "values": {"net_doping_per_cm3": [1e+18, 1e+19, 1e+20, 1e+21], "seebeck_coefficient_microvolt_per_K": {"300 K": [744, 545, 348, 158], "600 K": [806, 608, 409, 211], "900 K": [836, 637, 438, 239]}, "seebeck_coefficient_with_scattering_by_density_of_states_microvolt_per_K": {"300 K": [722, 524, 328, 158], "600 K": [814, 615, 417, 223], "900 K": [835, 637, 438, 237]}, "seebeck_coefficient_by_axis_microvolt_per_K": {"a": {"300 K": [743, 545, 348, 158], "600 K": [806, 607, 409, 210], "900 K": [833, 634, 436, 236]}, "c": {"300 K": [793, 594, 392, 153], "600 K": [887, 688, 491, 307], "900 K": [1009, 811, 613, 419]}}, "conductivity_over_relaxation_time_1e18_per_ohm_m_s": {"300 K": [0.0077, 0.077, 0.77, 7.9], "600 K": [0.0081, 0.081, 0.81, 8.2], "900 K": [0.0082, 0.082, 0.82, 8.2]}, "conductivity_over_relaxation_time_by_axis_1e18_per_ohm_m_s": {"a": {"300 K": [0.011, 0.11, 1.1, 12], "600 K": [0.012, 0.12, 1.2, 12], "900 K": [0.012, 0.12, 1.2, 12]}, "c": {"300 K": [0.00014, 0.0014, 0.014, 0.19], "600 K": [0.00019, 0.0019, 0.019, 0.2], "900 K": [0.00037, 0.0037, 0.037, 0.42]}}, "fermi_level_below_the_valence_band_top_eV": {"300 K": [-0.16, -0.1, -0.04, 0.04], "600 K": [-0.37, -0.25, -0.13, 0.01], "900 K": [-0.59, -0.41, -0.23, -0.03]}, "conductivity_mass_in_electron_masses": {"300 K": [3.7, 3.7, 3.7, 3.6], "600 K": [3.5, 3.5, 3.5, 3.4], "900 K": [3.4, 3.4, 3.4, 3.4]}, "seebeck_mass_in_electron_masses": {"300 K": [6.9, 6.9, 6.9, 6.6], "600 K": [5.6, 5.6, 5.6, 5.3], "900 K": [4.7, 4.7, 4.7, 4.4]}, "highest_power_factor_over_relaxation_time_1e10_W_per_m_K2_s": {"300 K": 20, "600 K": 36, "900 K": 47}, "doping_at_that_power_factor_per_cm3": {"300 K": 1e+21, "600 K": 1e+21, "900 K": 1e+21}, "seebeck_coefficient_at_that_power_factor_microvolt_per_K": {"300 K": 158, "600 K": 211, "900 K": 239}, "gap_of_these_bands_eV": 1.99}, "structure": {"cell": {"a": 3.933, "c": 15.24}, "sites": [["Rb", "1a", 0, 0, 0], ["Sr", "2g", 0, 0, 0.3543], ["Nb", "1d", 0.5, 0.5, 0.5], ["Nb", "2h", 0.5, 0.5, 0.2135], ["O", "2e", 0, 0.5, 0.5], ["O", "2h", 0.5, 0.5, 0.098], ["O", "2h", 0.5, 0.5, 0.372], ["O", "4i", 0, 0.5, 0.2407]], "relaxed_in": "r²SCAN", "starting_structure": "a measured one from the Crystallography Open Database"}, "ground_state": {"method": "r²SCAN", "program": "dft", "energy_above_hull_meV_per_atom": 0, "magnetic_order": "none"}, "notes_on_the_results": {"notes": ["The bands have a gap of 1.99 eV, against a gap of 1.99 eV without spin–orbit coupling.", "The sums count the calculated bands' states within 1.2 eV of the band edges, with BoltzTraP2's limit on the Fermi function's argument (fd._FD_XMAX) set to 60. For the second set, our script finds the mean squared velocity at each energy in bins of 0.005 meV, on up to eight randomly shifted k-meshes.", "BoltzTraP2 interpolated the bands from 495 k-points that symmetry leaves distinct, and misses further points near the edges by about 1 meV. The crystal's lattice planes lie up to 15.2 Å apart, so each k-point near a band edge was put on a line of 16 across the zone, at right angles to those planes. As a check, the sums were repeated with lines of half as many, and with a Fourier series that is smoother from one line to the next, each time with other random shifts. That changes the given tables of Seebeck coefficients and conductivities by 4% or less, with a coefficient's size taken as at least 86 μV/K and at most 500.", "The values without an axis are for grains of all orientations side by side. It can conduct under 5% as well along c as it does at best, so the coefficient there is of little use.", "The highest power factor is sought among the dopings of 10¹⁷ to 10²¹ per cm³ that give the coefficient the carriers' own sign, and leave the Fermi level within 0.5 eV of the gap. At 300, 600 and 900 K it is still rising at one of those limits."]}, "run_times": {"this_property": ["r²SCAN+SOC single point with band energies, 3 runs (16 atoms, 36 k-points): from 16 s (bands at 36 k-points) to 39 s (bands at 118 k-points) on 16 vCPUs, summing to 82 s.", "r²SCAN+SOC single point with band energies, 2 runs (16 atoms, 36 k-points): 89 s (bands at 178 k-points) and 1.7 min (bands at 179 k-points) on 16 vCPUs (Intel Xeon).", "BoltzTraP2, band interpolation and Boltzmann transport, 3 runs (16 atoms, 13 bands): from 14 s (271 irreducible k-points) to 29 s (495 irreducible k-points) on 4 vCPUs (AMD EPYC), summing to 65 s.", "Together these used 77 vCPU-minutes."]}}